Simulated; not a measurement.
{"formula": "Ca2HfRh4As3", "space_group": "P-4m2", "property": "plasma frequency and Fermi velocity", "method": {"name": "r²SCAN", "program": "The DFT code and BoltzTraP2 26.3.1", "known_error": "In our tests on 28 metals, its plasma frequencies missed the measured ones by 13% in the median and were mostly too high, most of all in the magnets Fe and FeSn, at 1.7 and 2.6 times the measured."}, "notes": ["BoltzTraP2 interpolated the bands from 288 irreducible k-points. The sums over the Fermi surface are at 300 K, without spin–orbit coupling. The plasma frequency is Drude's, unscreened. All electrons are taken to have one mean free path λ, which isn't calculated. Correlations that make electrons heavier are left out."], "values": {"plasma_frequency_eV": 2.74, "rms_fermi_velocity_1e5_m_per_s": 3.68, "resistivity_times_mean_free_path_1e-16_ohm_m2": 24.9, "lowest_plasma_frequency_eV": 2.5, "highest_plasma_frequency_eV": 2.85, "resistivity_times_mean_free_path_along_best_axis_1e-16_ohm_m2": 23.4, "resistivity_times_mean_free_path_along_worst_axis_1e-16_ohm_m2": 28.5}, "structure": {"cell": {"a": 4.073, "c": 11.003}, "sites": [["Ca", "2g", 0, 0.5, 0.268], ["Hf", "1a", 0, 0, 0], ["Rh", "1c", 0.5, 0.5, 0.5], ["Rh", "1d", 0, 0, 0.5], ["Rh", "2g", 0, 0.5, 0.8526], ["As", "1b", 0.5, 0.5, 0], ["As", "2g", 0, 0.5, 0.6313]], "relaxed_in": "r²SCAN", "starting_structure": "a calculated one from the Alexandria database"}, "ground_state": {"method": "r²SCAN", "program": "dft", "energy_above_hull_meV_per_atom": 79, "magnetic_order": "none"}, "notes_on_the_results": {"notes": ["The plasma frequency is 2.85 eV in the ab plane and 2.50 along c, with a root mean square of 2.74. On their own k-mesh, these sums have 0.39 states per eV and atom at the Fermi level.", "The resistivity times λ is 23.4 × 10⁻¹⁶ Ω m² in the ab plane and 28.5 along c, with a harmonic mean of 24.9."]}, "run_times": {"this_property": ["r²SCAN single point with band energies (10 atoms, 256 k-points, bands at 50 k-points): 33 s on 4 vCPUs (AMD EPYC).", "r²SCAN single point with band energies, 4 runs (10 atoms, 256 k-points): from 16 s (bands at 126 k-points) to 37 s (bands at 320 k-points) on 16 vCPUs (AMD EPYC), summing to 1.7 min.", "BoltzTraP2, band interpolation and Boltzmann transport, 3 runs (10 atoms, 6 bands): from 2 s (50 irreducible k-points) to 3 s (288 irreducible k-points) on 4 vCPUs (AMD EPYC), summing to 8 s.", "Together these used 30 vCPU-minutes."]}}